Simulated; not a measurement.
{"formula": "LaB3O6", "space_group": "C2/c", "property": "point defect", "of": {"defect": "interstitial B"}, "method": {"name": "HSE06 supercell at one k-point, with the atoms held where r²SCAN left them after a search in PBEsol, and corrected for its size", "program": "VASP 6.6.1, with our DFT code for the band gap and the permittivities, and pydefect 0.10.1 for the correction", "known_error": "This sort of defect wasn't checked systematically, but donors' levels deeper than 0.1 eV were 0.3 eV from measured ones on average, and anion vacancies' 0.5 eV."}, "notes": ["Each charge's spin was chosen at a k-point that splits degenerate levels, and in PBEsol unless another came close there, so a higher one may be the true one. Only its likeliest places were calculated, so a lower one may have been missed. Only the nearest neighbours are listed, so longer bonds may be left out.", "The remaining notes are on the crystal's structure and ground state.", "The gap in r²SCAN is typically 20 to 30% too narrow, by our tests."], "caution": "Some of these results are doubtful; see the notes after them.", "structure": {"cell": {"a": 9.943, "b": 8.177, "c": 6.515, "beta": 127.09}, "sites": [["La", "4e", 0, 0.1994, 0.25], ["B", "4e", 0, 0.7784, 0.25], ["B", "8f", 0.2264, 0.4304, 0.08], ["O", "8f", 0.1029, 0.3123, 0.9893], ["O", "8f", 0.1062, 0.1142, 0.7163], ["O", "8f", 0.2012, 0.4162, 0.4957]], "relaxed_in": "r²SCAN", "starting_structure": "a measured one from the Crystallography Open Database"}, "values": {"host_band_gap_eV": 7.39, "stable_charges": [3, 1, -1, -2, -3], "further_charges_may_be_stable": true, "transition_levels": [{"charges": "+3/+1", "above_valence_band_eV": 3.31, "below_conduction_band_eV": 4.08}, {"charges": "+1/-1", "above_valence_band_eV": 4.34, "below_conduction_band_eV": 3.05}, {"charges": "-1/-2", "above_valence_band_eV": 6.06, "below_conduction_band_eV": 1.33}, {"charges": "-2/-3", "above_valence_band_eV": 6.3, "below_conduction_band_eV": 1.1}]}, "ground_state": {"method": "r²SCAN", "program": "our DFT code", "energy_above_hull_meV_per_atom": 7, "magnetic_order": "none"}, "notes_on_the_results": {"notes": ["Charges from +3 to −3 were calculated, in a supercell of 80 atoms whose images lie 9.9 Å apart. There, at one mean-value k-point, away from Γ, VASP relaxed about 43 defect structures with PBEsol, and then, with r²SCAN, the best at each charge that the defect held. A relaxation stops, often at its first step in the second functional, once it is predicted to gain under 4 meV more in the first or 8 meV in the second, and that gain is counted. One that runs out of steps may have up to 50 meV left. The size correction (after Kumagai and Oba) uses a static permittivity of 8.1 to 9.5 by axis.", "VASP then ran HSE06 on seven of the defect's structures and on the perfect cell, with the atoms held. Those are the states that were stable in r²SCAN or might become so, and the hybrid hasn't tested any other charge. The valence-band top is the perfect cell's highest level, moved by r²SCAN's step from its k-point to the true top, and the gap of 7.4 eV is HSE06's by our DFT code.", "As the Fermi level rises through the gap, the defect's charge goes from +3 to +1, then −1, then −2, then −3. (+3/+1) lies 3.31 eV above the valence-band top and 4.08 eV below the conduction-band bottom. It takes more than one electron at once (negative U), and there the charge +2 lies 1.14 eV higher. (+1/−1) lies 4.34 eV above the valence-band top and 3.05 eV below the conduction-band bottom. It takes more than one electron at once (negative U), and there the charge 0 lies 0.91 eV higher. (−1/−2) lies 6.06 eV above the valence-band top and 1.33 eV below the conduction-band bottom. (−2/−3) lies 6.30 eV above the valence-band top and 1.10 eV below the conduction-band bottom.", "Counting from the valence-band top, the study from r²SCAN's energies, in the same gap, has (+3/+1) at 3.20 eV; (+1/−1) at 4.25 eV; (−1/−2) at 5.87 eV; (−2/−3) at 6.27 eV.", "At a charge of +3, it has 4 O at 1.43 to 1.56 Å, and 3 O atoms have moved 0.8 to 1.0 Å towards it. At a charge of +1, it has 3 O at 1.44 to 1.67 Å and 1 B at 1.70 Å. At a charge of −1, it has 1 O at 1.45 Å and 2 B at 1.60 to 1.69 Å, and one O atom has moved 0.8 Å away from it. At a charge of −2, with one unpaired electron and 52% of the atoms' spin on one B, it has 2 B at 1.60 to 1.68 Å and 1 O at 1.62 Å, and one O atom has moved 0.8 Å away from it. At a charge of −3, it has 2 B at 1.68 to 1.74 Å, and one O atom has moved 1.1 Å away from it.", "Where this defect's charge is −3, an atom has left its site, or a carrier lies some way off, so the defect has no clear centre. The size correction's point charge is then put at whichever of several places, among the defect's parts, makes the correction largest. One point charge describes so extended a defect only roughly, so that energy and its levels are less sure.", "Much of the conduction-band bottom lies on La, whose 4f levels r²SCAN misplaces, so the defect's levels are less sure than usual.", "HSE06 often makes so wide a gap too narrow, by a few tenths of an eV or, in the widest, by over 2 eV, so levels may lie further from one edge or both than is given, and one just inside the true gap may be missed.", "The search started with this B in the crystal's open spaces, in a bond, and sharing a site with an atom of each element, though the outermost charges may have begun only in the open spaces. Where that left a charge with several likely forms, r²SCAN relaxed each, and chose among them. A lower form that none of the starts leads to isn't ruled out.", "Another form of this crystal is 5 meV per atom lower, so this one may be unstable to a distortion that this supercell can't hold."]}, "run_times": {"this_property": ["Our DFT code, r²SCAN single point (20 atoms, 48 k-points): 12 s on 4 vCPUs (AMD EPYC).", "Our DFT code, HSE06 single point with band energies (20 atoms, 3×3×3 k-mesh, bands at 2 k-points): 50 s on 16 vCPUs (AMD EPYC).", "Our DFT code, r²SCAN single point with band energies (20 atoms, 100 k-points, bands at 4 k-points): 13 s on 4 vCPUs (AMD EPYC).", "Our DFT code, r²SCAN DFPT Γ-point phonons, permittivity and Born charges with their ground state (20 atoms, 48 k-points, further k-points of its own for the field's response): 25 s on 16 vCPUs (AMD EPYC).", "pydefect, finite-size charge corrections, 63 runs: 1 to 8 s each on 4 vCPUs, summing to 3.1 min.", "Its runs, timed or not, include those on the perfect crystal, and the semilocal search for the defect's structures."]}}